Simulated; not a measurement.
{"series": "CH2CHCHCCH2*, on the clean faces of conductors", "what_changes": "the face", "about": "These values are gathered from the members' own records, and the series may have further members that aren't given here. A pair of members is compared in the methods that have both. The methods disagree on it if two put it in opposite orders, each by more than any stated margin, and it's otherwise too close to tell if one is within that margin. Signs are counted likewise. A percentage is null where the mean size is within the margin. Agreement between methods doesn't show that they're right.", "quantities": [{"quantity": "the energy of CH2CHCHCCH2(g) → CH2CHCHCCH2*, in eV", "methods_and_checks": ["Plane-wave PAW DFT. rev-vdW-DF2 made the structures and vibrations, from starts that learned potentials proposed, and r²SCAN+rVV10, optB88-vdW and RPBE are single points on those structures. optB88-vdW is close kin to rev-vdW-DF2, so their agreement shows little, and RPBE has no dispersion, so it binds large fragments too weakly. A star marks what is adsorbed. Each fragment is alone in its cell on a clean face, where a film that grows is crowded and rough. Energies are electronic, with no zero-point energy unless they say so. Against 9 binding energies of H, O and small molecules on Ru, Rh and Ir, derived from measurements, the mean absolute error was 0.33 eV (29% of the mean size) in rev-vdW-DF2, 0.49 (43%) in r²SCAN+rVV10, 0.33 (29%) in optB88-vdW and 0.29 (25%) in RPBE. In rev-vdW-DF2, all of them were too strong. RPBE's error is mostly that of NH₃ and two alkanes, which it binds too weakly or not at all. In rev-vdW-DF2, 7 differences between them of over 0.2 eV (0.61 on average) were 25% off, and 100% had the right sign. So rev-vdW-DF2 missed our pass mark (0.2 eV and 25%, with differences under 50% off and 85% right in sign). Trends between faces are barely tested. No measured case had a halogen, a precursor or a large ligand, or was on Mo or a compound."], "members": [{"member": "Mo(111)", "rev-vdW-DF2": -3.63, "r²SCAN+rVV10": -4.09, "optB88-vdW": -3.5, "RPBE": -2.14}, {"member": "NiSi(010)", "rev-vdW-DF2": -3.38, "r²SCAN+rVV10": -3.94, "optB88-vdW": -3.27, "RPBE": -1.93}, {"member": "PtSi(011)", "rev-vdW-DF2": -2.92, "r²SCAN+rVV10": -3.37, "optB88-vdW": -2.93, "RPBE": -2.0}, {"member": "η₂-CuAl(001)", "rev-vdW-DF2": -2.55, "r²SCAN+rVV10": -2.61, "optB88-vdW": -2.66, "RPBE": -1.39}], "agreement": {"margin": 0.05, "all methods but RPBE": {"on_each_member's_sign": {"agree": 4, "disagree": 0}, "on_each_pair's_order": {"agree": 6, "disagree": 0}}, "all methods": {"on_each_member's_sign": {"agree": 4, "disagree": 0}, "on_each_pair's_order": {"agree": 5, "disagree": 1}}, "r²SCAN+rVV10 against rev-vdW-DF2": {"on_each_member's_sign": {"agree": 4, "disagree": 0}, "on_each_pair's_order": {"agree": 6, "disagree": 0}, "mean_difference": -0.383, "mean_absolute_difference_as_percent_of_the_mean_size": 12.3, "mean_absolute_difference_in_changes_between_members_as_percent_of_their_mean_size": 40.8}, "optB88-vdW against rev-vdW-DF2": {"on_each_member's_sign": {"agree": 4, "disagree": 0}, "on_each_pair's_order": {"agree": 6, "disagree": 0}, "mean_difference": 0.03, "mean_absolute_difference_as_percent_of_the_mean_size": 2.9, "mean_absolute_difference_in_changes_between_members_as_percent_of_their_mean_size": 22.7}, "RPBE against rev-vdW-DF2": {"on_each_member's_sign": {"agree": 4, "disagree": 0}, "on_each_pair's_order": {"agree": 5, "disagree": 1}, "mean_difference": 1.25, "mean_absolute_difference_as_percent_of_the_mean_size": 40.2, "mean_absolute_difference_in_changes_between_members_as_percent_of_their_mean_size": 54.1}}}]}